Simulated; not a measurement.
{"fragment": "Ta(CH3)3Cl2", "formula": "TaC3H9Cl2", "covered_by": "I*, 10 in the cell, or 6.5 a nm²", "face": "TaSi₂(10-12)", "about": "Part of a network of reactions for the thermal atomic layer deposition of TaSi2 on itself. The slab was cut from the crystal at rev-vdW-DF2's lattice (a = 4.800, c = 6.586 Å), and is 7.6 Å thick, with its lowest 52% of atoms held and Si outermost. In rev-vdW-DF2 it had the lowest surface energy of 24 endings of 6 low-index faces that aren't polar, each in its smallest cell, at chemical potentials midway between those of the film's equilibria with its two neighbouring solids. In rev-vdW-DF2's tests of this slab with Cl, CO and an adatom, a finer k-mesh than the energies' moved an energy of adsorption by up to 0.009 eV (0.6%), a wider cell (where the site was the same) by 0.01 eV (0.7%), and more held layers by 0.06 eV (3.8%), where the percentages are of those energies' mean size.", "method": "Plane-wave PAW DFT in our DFT code. rev-vdW-DF2 made the structures and vibrations, from starts that learned potentials proposed, and r²SCAN+rVV10, optB88-vdW and RPBE are single points on those structures. optB88-vdW is close kin to rev-vdW-DF2, so their agreement shows little. RPBE has no dispersion, so it binds large fragments too weakly, to the slab and to each other. A star marks what is adsorbed. Energies are electronic, with no zero-point energy unless they say so. PET-MAD ran with D3 dispersion. The slab is Ta27Si60, with its lowest 45 atoms held, in a cell of 1.53 nm² by 30 Å, with a dipole correction. Its k-mesh is 2×2 shifted for structures and 3×3 shifted for energies, which are extrapolated from a Gaussian smearing of 0.2 eV. Each energy had a search for lower electronic states. rev-vdW-DF2's also tested for a magnet, and the other methods have spin only where it found one. In a bond or a structure the slab's atoms are marked (s) and the layer's (l), and z is from the slab's highest atom under the layer alone. Atoms count as bonded within 1.22 times the sum of their covalent radii plus 0.1 Å, and hollows of different stacking aren't told apart. Wavenumbers are with the slab held still, so by the reduced mass the stretch of a bond to one of its atoms is too low, by up to about half where that atom is much the lighter. The layer is held still too, so the stretch of a heavy atom's bond to one of its light atoms can be several times too low. The layer's copies are spectators, and whatever the equation names is added to them. Every structure has that same count, which stay whole on the slab but are arranged anew, and its energy is taken against the layer alone, as its own search arranged it, which needn't be the lowest way. What is added can squeeze the spectators into the rest of a small cell, which can cost more than on a wide face at this coverage. Only a metal atom that is added, bare or in a complex, may bond to spectators, and not if one of its ligands is their like. Any other bond to one counts as another species, and so as another step. Whether such a layer would form, or last at a process's temperature, isn't tested here.", "the_layer_alone_in_rev-vdW-DF2": {"copies_by_their_bonds": {"I to 1 Si and 1 Ta": 5, "I to 1 Si": 4, "I to 1 Ta": 1}, "it_rebuilds_the_face": "It moves atoms of the slab by up to about 0.8 Å."}, "known_errors": ["Against 9 binding energies of H, O and small molecules on Ru, Rh and Ir, derived from measurements, the mean absolute error was 0.33 eV (29% of the mean size) in rev-vdW-DF2, 0.49 (43%) in r²SCAN+rVV10, 0.33 (29%) in optB88-vdW and 0.29 (25%) in RPBE. In rev-vdW-DF2, all of them were too strong. RPBE's error is mostly that of NH₃ and two alkanes, which it binds too weakly or not at all. In rev-vdW-DF2, 7 differences between them of over 0.2 eV (0.61 on average) were 25% off, and 100% had the right sign. So rev-vdW-DF2 missed our pass mark (0.2 eV and 25%, with differences under 50% off and 85% right in sign). Trends between faces are barely tested. No measured case had a halogen, a precursor or a large ligand, or was on Mo or a compound.", "In all 26 whole reactions that were checked against tabulated enthalpies (of metal halides, carbonyls and RuO₄), all four methods put the way from the gaseous precursor to the film too far uphill, by a mean 1.6 to 1.9 eV a molecule (47% to 57% of the mean size). Their spread doesn't show this error, and how it's shared among the steps is unknown.", "That check is of clean faces. Among spectators only two values were checked, water's binding among O on Ru and CO's barrier to burning among O on Rh (with 0.44 of a layer, against the measured 0.5), and the mean absolute error was 0.18 eV (20% of the mean size) in rev-vdW-DF2, 0.33 (37%) in r²SCAN+rVV10, 0.18 (21%) in optB88-vdW and 0.27 (30%) in RPBE. These are too few for a pass.", "A lower arrangement may exist. A fragment that is no step's reactant has seldom had such a start.", "Of 161 random states and tops on covered faces, a search twice as long from another seed found one lower by over 0.1 eV for 29 (18%), by 1.12 eV at most, and only a higher one for 25. It found one for 1 of the 2 that had none.", "In 14 random cases with no spin in the narrower cells, VASP's r²SCAN+rVV10 gave the saddles' heights over their two ends within 0.008 eV of this program's on average (1.0% of their mean size), and 0.04 eV at worst."], "search": "The learned potential PET-MAD relaxed 112 starts, and then 64 changes to the lowest. The starts brought the free molecule down onto the layer or into a hole in it, or took its poses from the clean face, so a lower form may lie behind a barrier. Some were set aside, as two spectators came within bonding distance (50 starts); one of the slab's atoms left its site (2 starts); a spectator rose out of contact with the slab (1 start). Another learned potential relaxed the lowest again. DFT relaxed 6 of the proposed structures.", "reaction": "Ta(CH3)3Cl2(g) → Ta(CH3)3Cl2*", "its_energy_eV": {"covered": {"rev-vdW-DF2": -0.46, "r²SCAN+rVV10": -0.52, "optB88-vdW": -0.63, "RPBE": 0.28, "range": "0.91 eV, 193% of their mean size (0.17 eV without RPBE)", "signs": "differ, but only by RPBE's"}, "clean": {"rev-vdW-DF2": -1.25, "r²SCAN+rVV10": -1.26, "optB88-vdW": -1.09, "RPBE": 0.88}}, "rise_from_the_clean_face_eV": {"rev-vdW-DF2": 0.79, "r²SCAN+rVV10": 0.74, "optB88-vdW": 0.46, "RPBE": -0.59, "range": "1.38 eV, 214% of their mean size (0.33 eV without RPBE)", "signs": "differ, but only by RPBE's"}, "in_rev-vdW-DF2": {"bonded": "it lies clear of the slab", "bonded_on_the_clean_face": "Ta to 3 Si and 3 Ta; C to 1 Si; C to 1 Ta; H to 1 Ta; Cl to 1 Ta (×2)", "bonds_to_the_slab_Å": "none, and the nearest contact is 4.11 Å", "own_bonds_Å": {"Ta1–C2": 2.15, "Ta1–C6": 2.15, "Ta1–C10": 2.14, "Ta1–Cl14": 2.32, "Ta1–Cl15": 2.33}, "bader_charge_e": -0.04, "bader_charges_e": {"Ta1": 2.27, "C2": -0.45, "C6": -0.44, "C10": -0.46, "Cl14": -0.56, "Cl15": -0.56}, "work_function_eV": {"the_layer_alone": 4.92, "with_it": 4.85}, "wavenumbers_cm-1": "17 18 26 28 34 49 58 65 87 102 105 166 171 202 232 241 333 341 468 499 517 526 635 638 642 650 656 1155 1159 1170 1363 1364 1372 1373 1378 1381 2899 2908 2925 2981 2983 2995 3016 3022 3038", "to_the_nearest_spectators_Å": ["H5–I(l) 3.16", "H11–I(l) 3.18", "H12–I(l) 3.40"], "structure_Å": "Ta1 0.00 0.00 5.71; C2 0.19 -1.85 4.63; H3 -0.78 -2.25 4.30; H4 0.68 -2.59 5.30; H5 0.84 -1.72 3.75; C6 0.12 -0.03 7.85; H7 -0.56 0.73 8.27; H8 1.14 0.15 8.23; H9 -0.22 -1.02 8.21; C10 -0.29 1.89 4.74; H11 0.48 2.10 3.99; H12 -1.28 1.99 4.27; H13 -0.21 2.66 5.53; Cl14 -2.30 -0.30 5.87; Cl15 2.31 0.28 5.53; I(l) 3.16 -0.85 1.78; I(l) 2.29 3.01 1.54; I(l) -4.18 1.94 2.48"}, "notes": ["Ta(CH3)3Cl2* is bound differently on the clean face (Ta to 3 Si and 3 Ta; C to 1 Si; C to 1 Ta; H to 1 Ta; Cl to 1 Ta (×2)), so the two faces' values are of unlike states."], "doubts": ["Some of these results are doubtful; see the notes after them."], "notes_on_the_results": {"doubts": ["Ta(CH3)3Cl2*, with the layer, moves an atom of the slab by about 0.82 Å, so it doesn't simply lie on the face as that was cut.", "In rev-vdW-DF2 2 of 6 starts of Ta(CH3)3Cl2* didn't stay as they were. The lowest of those bonded to a spectator, or changed or pushed off one, 0.01 eV below the given state, which may be short-lived."]}, "run_times": ["a search for a fragment's layers with the learned potential PET-MAD (103 atoms): 1,424 s on 16 vCPUs (AMD EPYC).", "anneals by molecular dynamics, and relaxations with a learned potential, and not DFT (97 atoms): 120 s on one shared H100.", "relaxations with a learned potential, and not DFT, 2 runs (97 to 112 atoms): 1 to 2 s each on one shared H100.", "rev-vdW-DF2 relaxation of a slab in our DFT code, 11 runs (97 to 112 atoms): 125 to 749 s each on 16 vCPUs (AMD EPYC, Intel Xeon).", "rev-vdW-DF2 single point on a slab in our DFT code, with a search for lower electronic states, 4 runs (97 to 112 atoms): 55 to 1,304 s each on 16 vCPUs (AMD EPYC, Intel Xeon).", "a search for a fragment's poses with the learned potential PET-MAD (102 atoms): 1,146 s on 16 vCPUs (AMD EPYC).", "a search for a fragment's poses among spectators with the learned potential PET-MAD (112 atoms): 665 s on 16 vCPUs (AMD EPYC).", "r²SCAN+rVV10 single point on a slab in our DFT code, with a search for lower electronic states, 2 runs (97 to 112 atoms): 277 to 531 s each on 16 vCPUs (AMD EPYC, Intel Xeon).", "optB88-vdW single point on a slab in our DFT code, with a search for lower electronic states, 2 runs (97 to 112 atoms): 95 to 106 s each on 16 vCPUs (AMD EPYC).", "RPBE single point on a slab in our DFT code, with a search for lower electronic states, 2 runs (97 to 112 atoms): 64 to 127 s each on 16 vCPUs (AMD EPYC, Intel Xeon).", "rev-vdW-DF2 force constants of an adsorbate by finite differences in our DFT code, 3 runs (112 atoms): 1,116 to 1,343 s each on 16 vCPUs (Intel Xeon)."]}